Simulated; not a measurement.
{"formula": "LuBi(BO3)2", "space_group": "R-3", "property": "point defect", "of": {"defect": "interstitial H"}, "method": {"name": "r²SCAN supercell at one k-point, searched from several starting structures in PBEsol, corrected for its size, and set against HSE06's band edges", "program": "VASP 6.6.1, with our DFT code for the band edges and the permittivity, and pydefect 0.10.1 for the correction", "known_error": "Hydrogen's levels were 0.07 eV from measured ones on average in eight semiconductors, though in wide gaps it came out deep where a shallow state is also seen; formation energies were 0.5 eV off for Schottky and Frenkel pairs, nearly all in halides, and a like calculation of neutral oxygen vacancies was 0.8 eV off."}, "notes": ["Charges from +1 to −1 were calculated, in a supercell of 60 atoms whose images lie 9.5 Å apart. There, at one mean-value k-point, away from Γ, VASP relaxed nine defect structures with PBEsol, and then, with r²SCAN, the best at each charge that the defect held. A relaxation stops, often at its first step in the second functional, once it is predicted to gain under 4 meV more in the first or 8 meV in the second, and that gain is counted. One that runs out of steps may have up to 50 meV left. The size correction (after Kumagai and Oba) uses a static permittivity of 17.0 to 19.6 by axis.", "Only its likeliest places were calculated, so a lower one may have been missed. Only the nearest neighbours are listed, so longer bonds may be left out. In such a compound of Bi, HSE06's gap may be too wide as well as too narrow, and the levels' depths err with it. The edges' error also passes into the formation energies of charged states, and of those with a shallow or localised carrier.", "The remaining notes are on the crystal's structure and ground state.", "With spin–orbit coupling a gap in r²SCAN is usually too narrow, so it needn't be nearer the real one than the gap without."], "structure": {"cell": {"a": 5.025, "c": 16.617}, "sites": [["Lu", "3a", 0, 0, 0], ["Bi", "3b", 0, 0, 0.5], ["B", "6c", 0, 0, 0.2528], ["O", "18f", 0.0215, 0.2844, 0.7473]], "relaxed_in": "r²SCAN", "starting_structure": "a calculated one, made by putting other elements into a structure from the Materials Project or the Crystallography Open Database and relaxing it with the learned potential PET-OMat"}, "values": {"host_band_gap_eV": 5.25, "stable_charges": [1, -1], "transition_levels": [{"charges": "+1/-1", "above_valence_band_eV": 3.04, "below_conduction_band_eV": 2.21}], "formation_energy_with_fermi_level_at_valence_band_top_eV": {"+1": -1.13, "-1": 4.95}, "formation_energy_with_fermi_level_in_mid_gap_eV": 1.49, "growth_for_these_energies": {"favours_the_defect": "most", "chemical_potentials_from_elements_at_0_K_eV": {"H": -0.71}, "in_equilibrium_with": ["H₂ gas at 1000 K and 1 bar"]}}, "ground_state": {"method": "r²SCAN", "program": "our DFT code", "energy_above_hull_meV_per_atom": 11, "magnetic_order": "none"}, "notes_on_the_results": {"notes": ["Aligned by the mean electrostatic potential, HSE06's valence-band top lies 0.61 eV below r²SCAN's, and its conduction-band bottom 0.27 eV above r²SCAN's, whose gap is 4.37 eV with the supercell's settings. These values leave out spin–orbit coupling, which narrows the ground state's gap by 0.92 eV. Unless it is said below, a deep level stays put while those edges move, so its depth changes by that edge's shift.", "The level (+1/−1) takes more than one electron at once (negative U), and there the charge 0 lies 1.15 eV higher.", "At a charge of +1, it has 1 O at 1.05 Å. At a charge of −1, it has 1 B at 1.26 Å.", "With the Fermi level at the valence-band top, the formation energy is 3.06 eV at a charge of 0. By these runs that charge is never stable.", "H₂ is taken as no richer than at 1000 K and 1 bar, and all else is at 0 K. Steam and hydrogen's other gaseous compounds are counted only as solids at 0 K, so in a crystal that hydrogen reduces easily the true formation energy is higher. With the Fermi level less than 1.13 eV above the valence-band top, or less than 0.30 eV below the conduction-band bottom, its energy is below zero, so it would form until it had pushed the Fermi level back.", "The remaining notes are on the crystal's structure and ground state.", "Without spin–orbit coupling, a wide gap in r²SCAN of an oxide of Bi is typically within about 10% of the measured edge of absorption."]}, "run_times": {"this_property": ["Our DFT code, r²SCAN single point (10 atoms, 81 k-points): 4 s on 4 vCPUs (Intel Xeon).", "Our DFT code, HSE06 single point with band energies (10 atoms, 50 k-points, bands at 2 k-points): 34 s on 16 vCPUs (Intel Xeon).", "Our DFT code, r²SCAN single point with band energies (10 atoms, 196 k-points, bands at 4 k-points): 22 s on 4 vCPUs (Intel Xeon).", "Our DFT code, r²SCAN DFPT Γ-point phonons, permittivity and Born charges with their ground state (10 atoms, 81 k-points, further k-points of its own for the field's response): 17 s on 16 vCPUs (Intel Xeon).", "pydefect, finite-size charge corrections, 10 runs: 2 to 4 s each on 4 vCPUs, summing to 25 s.", "Its runs, timed or not, include those on the perfect crystal, and any on an element, but not those behind its hull of competing phases."]}}